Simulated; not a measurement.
{"material": "amorphous SiO₂/largely crystalline HfO₂ with an oxide layer of 75% Lu and 25% Zr", "family": "dipole layers between amorphous silica and largely crystalline hafnia", "design": {"dopant": "Lu", "codopant": "Zr", "share": 25}, "added_cations_1e14_per_cm2": {"Lu": 5.44, "Zr": 1.81}, "method": "Learned potentials made this structure. NEP89 quenched the two films, and PET-MAD relaxed them, and then, with every mass set to 25 u, melted the middle of the stack at 5000 K, held it at 3200 K for 4.5 ps, cooled it to 1400 K in 9 ps and then to 100 K, and relaxed it. r²SCAN at 500 eV (PAW, Γ point, dipole correction) then relaxed it for up to 12 steps, towards 0.12 eV/Å. Atoms tagged 0 stayed where the potentials put them, and those tagged 2 moved as one body. The undoped stacks' and crystalline oxides' values were calculated beforehand in the DFT code, with the same PAW files. A threshold shift is the vacuum step of a blank, which is the same stack with a layer of HfO₂, less this stack's.", "check_against_measurements": "This method missed its check: for six elements, differences between mean shifts were 0.32 V off, where 0.25 was allowed and predicting no change gives 0.44. That supports a large change's direction, and not its size. The other quantities are unchecked. No measured shift was compared for Lu. No measured shift was compared for Zr.", "limits": "There is no silicon channel, gate metal or fixed charge, and the layer was put at the interface by hand. The potentials have no explicit long-range electrostatics. PET-MAD's energies favour large dipoles more than r²SCAN's do, so it probably exaggerates differences between layers. The slab's free faces can set its gap. The melt's height is fixed by an assumed volume for each oxide, which the added thickness mostly repeats.", "note": "This is one small glass. Its step scatters from glass to glass by 0.6 to 1.2 V, depending on the layer, so only the mean of many is a prediction. A state's shares are as the DFT code divides it among the atoms, and another division would give other shares.", "zero_of_the_shifts": "The blank only adds HfO₂ to HfO₂, which should shift nothing, yet its vacuum step lies 0.26 ± 0.05 V from that of the stack with no layer, for an unknown cause. So the zero of these shifts is unsure by about that much, and those from the blank were mostly more negative than the measured ones. This layer's mean shift is negative from the blank and positive from the stack with no layer, so the calculation doesn't show which way it moves a threshold.", "threshold_shift_of_all_cells_V": {"mean": -0.255, "standard_error": 0.071, "cells": 127, "mean_from_the_stack_with_no_layer": 0.009}, "r2SCAN": {"vacuum_step_hafnia_less_silica_eV": -0.712, "slab_gap_eV": 4.484, "highest_filled_state_shares": {"Si": 0.0, "O": 0.87, "Hf": 0.03, "Lu": 0.09, "Zr": 0.0}, "lowest_empty_state_shares": {"Si": 0.03, "O": 0.49, "Hf": 0.43, "Lu": 0.03, "Zr": 0.02}, "threshold_shift_V": -1.689, "largest_force_left_eV_per_angstrom": 0.069, "dopants": {"Lu": {"effective_coordination_number": 5.41, "oxygen_bond_angstrom": 2.214, "share_of_its_oxygens_on_Si": 0.27, "share_of_its_oxygens_on_Hf": 0.55}, "Zr": {"effective_coordination_number": 4.28, "oxygen_bond_angstrom": 2.016, "share_of_its_oxygens_on_Si": 0.25, "share_of_its_oxygens_on_Hf": 0.25}}, "Si_O_Si_bridges": 44, "oxygens_on_one_Si": 8, "O_O_bonds": 0}, "structure_from_the_learned_potentials": {"cell_angstrom": [10.5, 10.5, 29.0], "elements": "Si O O O O O Si Si Si O O Si O O O O Si O Si O O Si Si O O O Si O O Si O O Si Si O Si O Si O O Si Si Si O O O O O Si O O O O O O O O O Si O O O Si O Si O Si O O O Si O Hf Hf Hf O O O O O O O O O O O O Hf Hf Hf O O Hf Hf Hf O Hf Hf O Hf Hf O O O O O Hf O O O Hf Hf O Hf O O O Hf O Hf O O O O O O O O Hf O O O O O O Hf Hf Hf O Hf O O O O Lu O O O O O O O O O Lu Lu Zr O Lu Zr O O Lu Lu O", "tags": "111000101110100101011000000101000111100011001001010100101011011010010101222211222112211111121122212121211122111121112212211112222212212122211122111111111111111111111", "positions_angstrom": [[8.893, 5.892, 11.343], [8.94, 5.314, 9.844], [4.733, 10.011, 9.964], [1.648, 9.165, 5.6], [3.771, 7.743, 5.222], [7.476, 1.032, 5.863], [2.47, 3.073, 10.984], [8.667, 5.42, 8.276], [6.557, 4.327, 12.454], [1.812, 1.6, 11.413], [6.131, 4.024, 10.908], [5.131, 8.196, 6.009], [10.367, 0.36, 12.788], [7.151, 5.95, 8.157], [3.136, 3.356, 7.166], [5.754, 8.31, 11.658], [9.757, 3.975, 6.254], [10.434, 4.078, 14.001], [4.71, 3.02, 7.138], [4.016, 2.661, 11.043], [2.076, 3.882, 9.585], [0.182, 9.459, 6.216], [2.316, 7.725, 5.919], [6.136, 0.165, 7.886], [9.752, 8.157, 5.879], [8.655, 4.036, 7.443], [6.038, 0.501, 6.326], [3.241, 9.297, 12.0], [9.465, 2.635, 5.449], [0.327, 4.18, 12.449], [4.958, 1.707, 6.2], [1.26, 6.576, 5.5], [10.224, 6.617, 6.064], [4.328, 8.774, 10.939], [5.762, 5.582, 13.12], [5.427, 2.737, 10.245], [9.54, 9.266, 14.833], [5.891, 5.716, 7.168], [1.317, 1.88, 8.467], [0.708, 3.971, 6.971], [6.187, 0.037, 9.496], [6.005, 5.8, 14.749], [0.189, 0.71, 8.626], [9.818, 6.382, 7.636], [8.405, 1.148, 14.412], [0.458, 9.828, 7.792], [9.933, 0.17, 5.5], [6.378, 1.428, 10.354], [9.016, 1.282, 6.217], [10.111, 2.856, 11.713], [6.062, 6.858, 5.994], [10.286, 0.55, 10.178], [9.345, 1.273, 7.837], [4.539, 5.926, 8.059], [3.715, 7.63, 9.926], [2.402, 7.455, 7.529], [8.303, 7.403, 11.415], [9.585, 5.311, 5.326], [0.201, 1.34, 11.532], [0.82, 5.04, 18.032], [4.741, 8.423, 7.58], [4.916, 9.787, 14.102], [9.084, 10.345, 13.718], [5.104, 2.772, 8.682], [7.33, 8.716, 11.492], [5.697, 9.625, 5.503], [1.774, 3.389, 8.036], [10.409, 5.654, 11.882], [5.662, 4.224, 6.568], [8.092, 4.876, 12.314], [3.788, 7.325, 8.336], [7.363, 9.553, 10.079], [4.323, 4.515, 23.338], [7.824, 9.768, 23.356], [6.073, 1.851, 22.241], [7.823, 0.736, 21.964], [2.514, 4.628, 19.812], [4.309, 4.844, 18.047], [6.075, 8.474, 23.725], [4.324, 3.262, 21.753], [7.827, 8.517, 21.77], [7.619, 7.153, 18.031], [4.144, 2.146, 17.963], [6.071, 5.663, 23.77], [6.07, 0.417, 23.777], [5.968, 4.62, 20.068], [2.623, 2.09, 20.107], [2.56, 6.176, 18.33], [4.376, 8.798, 19.606], [5.958, 5.969, 18.593], [2.704, 7.363, 20.091], [4.323, 0.735, 21.956], [9.196, 5.561, 17.781], [0.717, 3.611, 19.628], [4.323, 9.77, 23.353], [0.823, 0.736, 21.956], [0.823, 4.517, 23.343], [7.692, 3.304, 19.616], [4.326, 8.515, 21.769], [5.967, 0.866, 17.904], [7.822, 4.515, 23.341], [2.208, 6.555, 16.224], [2.573, 0.42, 23.774], [6.642, 3.018, 13.399], [6.055, 2.146, 16.214], [4.074, 10.112, 17.835], [2.575, 7.105, 22.25], [9.57, 3.223, 23.716], [9.397, 4.573, 19.612], [4.037, 1.749, 14.358], [4.251, 3.474, 19.654], [0.812, 8.773, 19.725], [9.576, 8.476, 23.726], [7.972, 8.613, 19.566], [9.533, 4.045, 16.529], [2.289, 3.243, 16.06], [7.824, 5.991, 21.958], [9.572, 1.854, 22.245], [2.501, 9.464, 15.204], [9.575, 7.106, 22.251], [2.575, 5.664, 23.771], [0.776, 2.101, 18.274], [9.626, 9.981, 20.035], [0.862, 10.133, 17.905], [8.618, 9.559, 17.803], [2.574, 3.224, 23.708], [0.819, 3.263, 21.759], [9.574, 0.419, 23.778], [2.573, 1.852, 22.239], [7.823, 3.264, 21.756], [7.372, 4.591, 18.011], [9.573, 5.664, 23.771], [0.825, 5.988, 21.957], [9.594, 7.42, 20.06], [0.824, 8.514, 21.769], [9.637, 0.774, 18.525], [0.823, 9.77, 23.352], [6.074, 7.106, 22.249], [6.072, 3.222, 23.71], [2.483, 0.862, 18.485], [5.944, 2.068, 19.941], [9.519, 2.13, 20.131], [4.325, 5.988, 21.952], [2.573, 8.476, 23.723], [0.979, 4.778, 15.82], [7.452, 5.227, 15.131], [4.416, 7.463, 18.027], [7.888, 9.664, 12.736], [1.116, 7.632, 18.188], [6.323, 9.994, 16.344], [9.719, 6.924, 16.324], [6.055, 7.38, 20.114], [7.855, 1.731, 18.198], [1.935, 4.045, 12.173], [7.96, 8.328, 16.152], [6.181, 1.017, 14.455], [3.196, 10.48, 13.659], [4.787, 4.948, 15.386], [0.855, 8.346, 16.236], [4.202, 3.166, 15.957], [6.007, 7.336, 15.337], [2.589, 9.925, 19.899], [4.511, 8.742, 16.054], [8.474, 3.453, 14.808], [6.2, 9.819, 19.342]]}, "structure_after_r2SCAN": {"cell_angstrom": [10.5, 10.5, 29.0], "elements": "Si O O O O O Si Si Si O O Si O O O O Si O Si O O Si Si O O O Si O O Si O O Si Si O Si O Si O O Si Si Si O O O O O Si O O O O O O O O O Si O O O Si O Si O Si O O O Si O Hf Hf Hf O O O O O O O O O O O O Hf Hf Hf O O Hf Hf Hf O Hf Hf O Hf Hf O O O O O Hf O O O Hf Hf O Hf O O O Hf O Hf O O O O O O O O Hf O O O O O O Hf Hf Hf O Hf O O O O Lu O O O O O O O O O Lu Lu Zr O Lu Zr O O Lu Lu O", "tags": "111000101110100101011000000101000111100011001001010100101011011010010101222211222112211111121122212121211122111121112212211112222212212122211122111111111111111111111", "positions_angstrom": [[8.899, 5.894, 11.321], [8.95, 5.296, 9.832], [4.715, 10.006, 9.938], [1.648, 9.165, 5.6], [3.771, 7.743, 5.222], [7.476, 1.032, 5.863], [2.514, 3.089, 10.975], [8.667, 5.42, 8.276], [6.556, 4.331, 12.334], [1.854, 1.605, 11.395], [6.21, 4.036, 10.77], [5.131, 8.196, 6.009], [10.359, 0.435, 12.758], [7.151, 5.95, 8.157], [3.136, 3.356, 7.166], [5.733, 8.313, 11.622], [9.757, 3.975, 6.254], [10.383, 4.015, 13.861], [4.71, 3.02, 7.138], [4.064, 2.706, 11.056], [2.102, 3.886, 9.574], [0.182, 9.459, 6.216], [2.316, 7.725, 5.919], [6.136, 0.165, 7.886], [9.752, 8.157, 5.879], [8.655, 4.036, 7.443], [6.038, 0.501, 6.326], [3.159, 9.286, 11.91], [9.465, 2.635, 5.449], [0.336, 4.19, 12.34], [4.958, 1.707, 6.2], [1.26, 6.576, 5.5], [10.224, 6.617, 6.064], [4.301, 8.772, 10.917], [5.728, 5.595, 12.92], [5.46, 2.729, 10.226], [9.504, 9.271, 14.71], [5.891, 5.716, 7.168], [1.317, 1.88, 8.467], [0.708, 3.971, 6.971], [6.175, 0.019, 9.487], [5.908, 5.799, 14.558], [0.189, 0.71, 8.626], [9.818, 6.382, 7.636], [8.337, 1.161, 14.302], [0.458, 9.828, 7.792], [9.933, 0.17, 5.5], [6.381, 1.402, 10.349], [9.016, 1.282, 6.217], [10.16, 2.894, 11.531], [6.062, 6.858, 5.994], [10.309, 0.517, 10.172], [9.345, 1.273, 7.837], [4.539, 5.926, 8.059], [3.712, 7.607, 9.919], [2.402, 7.455, 7.529], [8.282, 7.389, 11.386], [9.585, 5.311, 5.326], [0.234, 1.365, 11.481], [0.72, 4.975, 17.849], [4.741, 8.423, 7.58], [4.821, 9.794, 13.947], [9.054, 10.376, 13.628], [5.104, 2.772, 8.682], [7.308, 8.7, 11.44], [5.697, 9.625, 5.503], [1.774, 3.389, 8.036], [10.428, 5.684, 11.83], [5.662, 4.224, 6.568], [8.112, 4.856, 12.282], [3.788, 7.325, 8.336], [7.349, 9.511, 10.015], [4.197, 4.41, 23.104], [7.697, 9.663, 23.122], [5.947, 1.746, 22.007], [7.697, 0.631, 21.73], [2.42, 4.54, 19.588], [4.208, 4.722, 17.786], [5.949, 8.368, 23.491], [4.198, 3.157, 21.519], [7.701, 8.412, 21.536], [7.489, 7.082, 17.801], [4.001, 2.051, 17.761], [5.945, 5.558, 23.536], [5.944, 0.312, 23.543], [5.842, 4.521, 19.835], [2.486, 1.999, 19.879], [2.459, 6.104, 18.127], [4.259, 8.703, 19.392], [5.845, 5.873, 18.368], [2.606, 7.267, 19.867], [4.197, 0.63, 21.722], [9.095, 5.53, 17.619], [0.614, 3.511, 19.4], [4.197, 9.664, 23.119], [0.697, 0.631, 21.722], [0.697, 4.412, 23.109], [7.594, 3.22, 19.391], [4.2, 8.41, 21.535], [5.843, 0.808, 17.733], [7.696, 4.41, 23.107], [2.124, 6.534, 16.024], [2.447, 0.314, 23.54], [6.569, 3.01, 13.254], [5.943, 2.139, 16.079], [3.973, 10.023, 17.653], [2.449, 7.0, 22.016], [9.444, 3.118, 23.482], [9.293, 4.474, 19.41], [3.951, 1.748, 14.229], [4.127, 3.376, 19.431], [0.679, 8.691, 19.506], [9.45, 8.371, 23.492], [7.844, 8.53, 19.344], [9.441, 4.022, 16.358], [2.202, 3.235, 15.88], [7.698, 5.886, 21.724], [9.446, 1.749, 22.011], [2.408, 9.471, 15.077], [9.449, 7.001, 22.017], [2.449, 5.559, 23.537], [0.657, 2.007, 18.042], [9.496, 9.891, 19.821], [0.736, 10.032, 17.681], [8.51, 9.467, 17.59], [2.448, 3.119, 23.474], [0.693, 3.158, 21.525], [9.448, 0.314, 23.544], [2.447, 1.747, 22.005], [7.697, 3.158, 21.522], [7.286, 4.526, 17.817], [9.447, 5.559, 23.537], [0.699, 5.883, 21.723], [9.461, 7.308, 19.81], [0.698, 8.409, 21.535], [9.516, 0.683, 18.303], [0.697, 9.665, 23.118], [5.948, 7.001, 22.015], [5.946, 3.116, 23.476], [2.358, 0.763, 18.269], [5.824, 1.969, 19.703], [9.409, 2.036, 19.901], [4.199, 5.883, 21.718], [2.447, 8.371, 23.489], [0.889, 4.769, 15.654], [7.347, 5.239, 14.987], [4.314, 7.372, 17.806], [7.88, 9.68, 12.642], [0.99, 7.531, 17.996], [6.229, 9.956, 16.156], [9.626, 6.868, 16.117], [5.934, 7.278, 19.887], [7.745, 1.642, 17.99], [1.954, 4.065, 12.144], [7.861, 8.25, 15.942], [6.091, 0.989, 14.342], [3.096, 10.507, 13.542], [4.674, 4.953, 15.151], [0.756, 8.306, 16.052], [4.113, 3.188, 15.828], [5.905, 7.339, 15.109], [2.456, 9.833, 19.679], [4.398, 8.709, 15.87], [8.394, 3.457, 14.651], [6.088, 9.726, 19.142]]}, "run_times": ["melt and quench of 2 cells with the learned potential PET-MAD, 64 runs (165 atoms): 2,137 to 4,841 s each on 4 vCPUs (AMD EPYC, Intel Xeon).", "r²SCAN relaxation, 127 runs (165 atoms): 140 to 736 s each on 16 vCPUs (AMD EPYC, Intel Xeon).", "HSE06 single point, 4 runs (165 atoms): 404 to 910 s each on 16 vCPUs (AMD EPYC, Intel Xeon)."]}